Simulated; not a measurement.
{"formula": "Zr8Fe3Cu", "space_group": "C222", "property": "magnetic ordering temperature, exchange couplings and magnons", "method": {"name": "r²SCAN linear response, with a classical Monte Carlo", "program": "The DFT code and UppASD 6.0.2"}, "notes": ["The spins are turned slightly, with all the electrons free to relax, and the energy is mapped on E = −Σ J e·e over pairs of unit vectors, so a positive J favours parallel spins.", "The Curie–Weiss temperature is much rougher than an ordering temperature, and can have the wrong sign where couplings compete.", "A coupling's neighbours are the number of such pairs that an atom of its first site has, on average.", "An element's sites are numbered as they come in the structure.", "The remaining notes are on the crystal's structure and ground state.", "r²SCAN puts the magnetic metals Cr, Fe and Co too low in energy beside many of their compounds, so one that has been made can seem unstable, most of all where that element is among its competing phases.", "r²SCAN can give a metal moments that are too large, or that the real one lacks, and can choose the wrong order."], "structure": {"cell": {"a": 5.286, "b": 9.329, "c": 9.275}, "sites": [["Zr", "4k", 0.25, 0.25, 0.5845], ["Zr", "4k", 0.25, 0.25, 0.9133], ["Zr", "8l", 0.2477, 0.4144, 0.2481], ["Fe", "2a", 0, 0, 0], ["Fe", "2b", 0, 0.5, 0], ["Fe", "2c", 0.5, 0, 0.5], ["Cu", "2d", 0, 0, 0.5]], "relaxed_in": "r²SCAN", "starting_structure": "a calculated one, made by putting other elements into a structure from the Materials Project or the Crystallography Open Database and relaxing it with the learned potential PET-OMat"}, "values": {"curie_temperature_K": 296, "mean_field_temperature_K": 374, "curie_weiss_temperature_K": 365, "model_keeps_the_order": true, "magnon_bandwidth_meV": 242, "spin_wave_stiffness_meV_Å2": 705, "exchange_stiffness_pJ_per_m": 5.2, "mean_spins_with_what_they_induce_μB": {"Fe1": 1.37, "Fe2": 1.53, "Fe3": 1.35}, "chief_couplings": [{"pair": "Fe1–Fe2", "distance_Å": 2.64, "neighbours": 2, "J_meV": 26.5}, {"pair": "Fe2–Fe3", "distance_Å": 4.64, "neighbours": 2, "J_meV": 4.9}, {"pair": "Fe2–Fe3", "distance_Å": 7.09, "neighbours": 8, "J_meV": 4.7}, {"pair": "Fe3–Fe3", "distance_Å": 5.29, "neighbours": 2, "J_meV": 10.4}, {"pair": "Fe1–Fe3", "distance_Å": 5.34, "neighbours": 4, "J_meV": 3.7}, {"pair": "Fe1–Fe3", "distance_Å": 6.58, "neighbours": 4, "J_meV": -7.0}, {"pair": "Fe1–Fe1", "distance_Å": 5.29, "neighbours": 2, "J_meV": 6.3}]}, "ground_state": {"method": "r²SCAN", "program": "dft", "energy_above_hull_meV_per_atom": 93, "magnetic_order": "ferromagnetic"}, "notes_on_the_results": {"notes": ["In this calculation it is a metal. The moments on Zr1 (0.12 μB), Zr2 (0.33 μB) and Zr3 (0.26 μB) count as induced, and not as spins. Induced moments are by Hirshfeld's partitioning.", "All of one atom's couplings add up to: Fe1 +67.0, Fe2 +124, Fe3 +85.9 meV. The model fades them out between 12 and 24 Å, and each sum is of the faded ones, though the chief couplings are given whole.", "In the model this order is stable against every small turn, so no spiral, canting or other order lies lower.", "The magnons are from linear spin-wave theory without anisotropy. Their stiffness is the geometric mean of three principal values that run from 630 to 790 meV Å². The higher magnons would be broadened by the electrons' spin flips.", "The response is on a k-mesh of 500 points, with a smearing of 0.1 eV.", "A metal's distant couplings converge slowly. In our test on 142 metals of up to 16 atoms, by the force theorem, a k-mesh 1.5 times as fine, with the couplings faded out by 36 Å, changed the mean-field temperature by a median 1%. It changed those stiffnesses and magnon speeds that we would give as values by a median 3%, and one in ten by over 14%, and it reversed the order's stability against small turns in 9 of the metals."]}, "run_times": {"this_property": ["r²SCAN single point (12 atoms, 75 k-points, spin-polarised, light settings): 35 s on 4 vCPUs (AMD EPYC).", "r²SCAN single point with exchange couplings (12 atoms, 500 k-points, spin-polarised): 12 min on 60 vCPUs (Intel Xeon).", "UppASD, classical Heisenberg Monte Carlo temperature scan with the model's ground state and spin waves (3 spins and 1,162 couplings per cell, supercells of some thousands of spins): 5.5 min on 2 vCPUs (AMD EPYC).", "Together these used 12 vCPU-hours."]}}